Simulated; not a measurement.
{"series": "Ga in the voids of amorphous diborides", "what_changes": "the metal", "about": "These values are gathered from the members' own records, and the series may have further members that aren't given here. A pair of members is compared in the methods that have both. The methods disagree on it if two put it in opposite orders, each by more than any stated margin, and it's otherwise too close to tell if one is within that margin. Signs are counted likewise. A percentage is null where the mean size is within the margin. Agreement between methods doesn't show that they're right.", "quantities": [{"quantity": "the mean solution energy of an extra atom that was put into a void, against its element, in eV", "methods_and_checks": ["Plane-wave PAW DFT, on paths that a learned potential proposed, in cells of 100 to 120 atoms that learned potentials quenched. The other methods are single points on them, and PBEsol's and RPBE's are scaled to their own volumes. This missed its check. It rests on three loose measurements of Cu's activation energy, with a mark of 25% on average. The last probably includes the energy of solution, and our mean top over the element is 58% under it. We found no value that we could use for amorphous Ta–N, Ta–Si–N, Ti–Si–N, W–N or a carbide. In 32 scored cases in metallic glasses the same barrier was on average 53% off, and too low in all. So these single hops' barriers and rates shouldn't be taken for those of long-range diffusion. No solution energy was checked. Sites differ, so in nitrides and carbides a case's mean solution energy has a standard error of about 0.24 eV (34% of its typical size), and its mean barrier one of 0.23 eV (18%). In other hosts those are 0.16 eV (26%) and 0.18 eV (16%)."]}, {"quantity": "the mean barrier of the lowest single hop that was found from where it came to rest, in eV", "methods_and_checks": ["Plane-wave PAW DFT, on paths that a learned potential proposed, in cells of 100 to 120 atoms that learned potentials quenched. The other methods are single points on them, and PBEsol's and RPBE's are scaled to their own volumes. This missed its check. It rests on three loose measurements of Cu's activation energy, with a mark of 25% on average. The last probably includes the energy of solution, and our mean top over the element is 58% under it. We found no value that we could use for amorphous Ta–N, Ta–Si–N, Ti–Si–N, W–N or a carbide. In 32 scored cases in metallic glasses the same barrier was on average 53% off, and too low in all. So these single hops' barriers and rates shouldn't be taken for those of long-range diffusion. No solution energy was checked. Sites differ, so in nitrides and carbides a case's mean solution energy has a standard error of about 0.24 eV (34% of its typical size), and its mean barrier one of 0.23 eV (18%). In other hosts those are 0.16 eV (26%) and 0.18 eV (16%)."], "members": [{"member": "amorphous TiB₂", "note": "In 3 of 6 places it took a host atom's site. Its record has doubts on 3 of 6 places.", "r²SCAN": 1.55, "PBEsol": 1.65, "RPBE": 1.52}, {"member": "amorphous ZrB₂", "r²SCAN": 1.68, "PBEsol": 1.84, "RPBE": 1.63}, {"member": "amorphous TaB₂", "note": "In 4 of 6 places it took a host atom's site. Its record has doubts on 2 of 6 places.", "r²SCAN": 2.2, "PBEsol": 2.2, "RPBE": 2.06}], "agreement": {"margin": 0.05, "all methods": {"on_each_member's_sign": {"agree": 3, "disagree": 0}, "on_each_pair's_order": {"agree": 3, "disagree": 0}}, "PBEsol against r²SCAN": {"on_each_member's_sign": {"agree": 3, "disagree": 0}, "on_each_pair's_order": {"agree": 3, "disagree": 0}, "mean_difference": 0.0867, "mean_absolute_difference_as_percent_of_the_mean_size": 4.8, "mean_absolute_difference_in_changes_between_members_as_percent_of_their_mean_size": 24.6}, "RPBE against r²SCAN": {"on_each_member's_sign": {"agree": 3, "disagree": 0}, "on_each_pair's_order": {"agree": 3, "disagree": 0}, "mean_difference": -0.0733, "mean_absolute_difference_as_percent_of_the_mean_size": 4.1, "mean_absolute_difference_in_changes_between_members_as_percent_of_their_mean_size": 16.9}}}, {"quantity": "the mean energy at that hop's top, against the guest's element, in eV", "methods_and_checks": ["Plane-wave PAW DFT, on paths that a learned potential proposed, in cells of 100 to 120 atoms that learned potentials quenched. The other methods are single points on them, and PBEsol's and RPBE's are scaled to their own volumes. This missed its check. It rests on three loose measurements of Cu's activation energy, with a mark of 25% on average. The last probably includes the energy of solution, and our mean top over the element is 58% under it. We found no value that we could use for amorphous Ta–N, Ta–Si–N, Ti–Si–N, W–N or a carbide. In 32 scored cases in metallic glasses the same barrier was on average 53% off, and too low in all. So these single hops' barriers and rates shouldn't be taken for those of long-range diffusion. No solution energy was checked. Sites differ, so in nitrides and carbides a case's mean solution energy has a standard error of about 0.24 eV (34% of its typical size), and its mean barrier one of 0.23 eV (18%). In other hosts those are 0.16 eV (26%) and 0.18 eV (16%)."], "members": [{"member": "amorphous TiB₂"}, {"member": "amorphous ZrB₂", "r²SCAN": 2.38, "PBEsol": 2.28, "RPBE": 2.4}, {"member": "amorphous TaB₂", "note": "In 4 of 6 places it took a host atom's site. Its record has doubts on 2 of 6 places.", "r²SCAN": 3.62, "PBEsol": 3.36, "RPBE": 3.51}]}]}